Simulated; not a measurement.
{"material": "amorphous SiO₂/largely crystalline HfO₂ with an oxide layer of 75% Pa and 25% V", "family": "dipole layers between amorphous silica and largely crystalline hafnia", "design": {"dopant": "V", "codopant": "Pa", "share": 75}, "added_cations_1e14_per_cm2": {"Pa": 5.44, "V": 1.81}, "method": "Learned potentials made this structure. NEP89 quenched the two films, and PET-MAD relaxed them, and then, with every mass set to 25 u, melted the middle of the stack at 5000 K, held it at 3200 K for 4.5 ps, cooled it to 1400 K in 9 ps and then to 100 K, and relaxed it. r²SCAN at 500 eV (PAW, Γ point, dipole correction) then relaxed it for up to 12 steps, towards 0.12 eV/Å. Atoms tagged 0 stayed where the potentials put them, and those tagged 2 moved as one body. The undoped stacks' and crystalline oxides' values were calculated beforehand in the DFT code, with the same PAW files. A threshold shift is the vacuum step of a blank, which is the same stack with a layer of HfO₂, less this stack's.", "check_against_measurements": "This method missed its check: for six elements, differences between mean shifts were 0.32 V off, where 0.25 was allowed and predicting no change gives 0.44. That supports a large change's direction, and not its size. The other quantities are unchecked. No measured shift was compared for Pa. No measured shift was compared for V.", "limits": "There is no silicon channel, gate metal or fixed charge, and the layer was put at the interface by hand. The potentials have no explicit long-range electrostatics. PET-MAD's energies favour large dipoles more than r²SCAN's do, so it probably exaggerates differences between layers. The slab's free faces can set its gap. The melt's height is fixed by an assumed volume for each oxide, which the added thickness mostly repeats.", "note": "This is one small glass. Its step scatters from glass to glass by 0.6 to 1.2 V, depending on the layer, so only the mean of many is a prediction. A state's shares are as the DFT code divides it among the atoms, and another division would give other shares.", "zero_of_the_shifts": "The blank only adds HfO₂ to HfO₂, which should shift nothing, yet its vacuum step lies 0.26 ± 0.05 V from that of the stack with no layer, for an unknown cause. So the zero of these shifts is unsure by about that much, and those from the blank were mostly more negative than the measured ones.", "threshold_shift_of_all_cells_V": {"mean": -0.267, "standard_error": 0.06, "cells": 127, "mean_from_the_stack_with_no_layer": -0.001}, "r2SCAN": {"vacuum_step_hafnia_less_silica_eV": -2.579, "slab_gap_eV": 0.852, "highest_filled_state_shares": {"O": 0.96, "Si": 0.04, "Hf": 0.0, "Pa": 0.0, "V": 0.0}, "lowest_empty_state_shares": {"O": 0.28, "Si": 0.0, "Hf": 0.04, "Pa": 0.01, "V": 0.67}, "threshold_shift_V": 1.214, "largest_force_left_eV_per_angstrom": 0.063, "dopants": {"Pa": {"effective_coordination_number": 5.26, "oxygen_bond_angstrom": 2.178, "share_of_its_oxygens_on_Si": 0.31, "share_of_its_oxygens_on_Hf": 0.72}, "V": {"effective_coordination_number": 3.94, "oxygen_bond_angstrom": 1.731, "share_of_its_oxygens_on_Si": 0.12, "share_of_its_oxygens_on_Hf": 0.88}}, "Si_O_Si_bridges": 42, "oxygens_on_one_Si": 13, "O_O_bonds": 0}, "structure_from_the_learned_potentials": {"cell_angstrom": [10.5, 10.5, 30.0], "elements": "O O O O O Si Si O Si Si Si Si O O O O O O Si O O O Si O Si Si O Si Si O O O O O O Si O O O O Si O O O O Si Si Si O O O Si Si Si O O O O O O O Si O O O Si O O Si Si O O Hf O O O Hf Hf O O O O Hf O O Hf O O Hf O Hf O O O Hf O O O O O Hf Hf O O O O O O O Hf O O O O O O O Hf Hf Hf Hf O O O O O Hf O O Hf Hf O O Hf Hf O O Hf Hf O Hf Hf O O O O O O Pa Pa O O O V O Pa O Pa O O Pa V O Pa O O O O O O O O", "tags": "0001110111010010110000111011001110100011000101001010110000100111100011111221121121211121112222111222211222222112111211222111222222121121121112211111111111111111111111111111", "positions_angstrom": [[0.65, 7.372, 8.748], [7.923, 1.244, 8.977], [8.606, 9.774, 5.964], [9.817, 1.947, 12.974], [9.374, 8.99, 14.347], [8.068, 6.234, 10.009], [7.054, 9.508, 6.407], [6.96, 6.402, 11.223], [8.314, 3.036, 9.548], [5.518, 7.066, 11.5], [3.577, 5.791, 7.339], [5.233, 1.11, 13.612], [9.646, 9.429, 8.272], [1.666, 3.479, 5.412], [9.066, 7.527, 10.243], [0.365, 2.667, 7.51], [1.208, 3.438, 12.265], [3.319, 3.917, 10.833], [6.63, 6.561, 7.142], [2.725, 1.775, 7.034], [2.504, 6.864, 6.74], [7.392, 6.573, 8.587], [0.213, 2.323, 11.604], [1.23, 1.06, 11.467], [6.725, 3.357, 12.265], [6.426, 0.661, 8.714], [5.45, 0.492, 10.009], [8.794, 5.475, 13.474], [10.016, 9.482, 6.704], [9.395, 3.806, 5.639], [7.912, 4.243, 12.974], [8.684, 4.769, 10.044], [5.488, 8.567, 10.923], [0.58, 0.2, 6.521], [6.173, 6.065, 16.082], [1.262, 1.297, 7.523], [8.175, 3.65, 7.952], [7.003, 2.709, 5.713], [7.079, 2.999, 10.737], [1.932, 6.058, 11.302], [0.353, 3.848, 6.364], [1.536, 0.612, 8.952], [5.041, 6.431, 7.431], [3.137, 9.892, 10.713], [3.737, 4.37, 6.593], [8.161, 8.077, 14.822], [5.783, 1.675, 6.022], [3.136, 2.977, 6.028], [5.269, 0.554, 15.154], [4.432, 2.27, 5.295], [10.271, 9.988, 19.067], [7.929, 3.869, 6.366], [3.114, 5.44, 10.336], [1.638, 10.429, 10.399], [6.676, 9.743, 7.98], [6.801, 7.912, 6.237], [5.627, 1.62, 7.657], [6.175, 0.134, 5.58], [4.987, 7.054, 13.073], [0.434, 5.36, 6.98], [0.163, 8.031, 6.287], [10.148, 8.417, 9.453], [0.536, 9.253, 10.514], [4.955, 10.398, 12.588], [0.204, 9.677, 16.639], [0.928, 6.899, 7.193], [2.892, 5.455, 8.77], [7.207, 5.324, 6.255], [4.735, 9.98, 11.024], [1.106, 6.442, 12.641], [4.429, 6.283, 10.63], [10.076, 5.88, 12.586], [10.429, 7.983, 17.794], [1.496, 0.273, 22.692], [10.24, 8.378, 24.702], [4.859, 6.525, 18.765], [6.619, 2.705, 19.244], [3.244, 1.69, 23.175], [8.298, 1.619, 18.84], [10.054, 1.439, 21.08], [6.745, 0.32, 24.647], [5.148, 8.724, 17.127], [10.242, 6.938, 23.178], [10.02, 5.94, 17.408], [1.204, 7.988, 13.031], [5.177, 5.555, 20.533], [4.992, 8.053, 22.888], [9.413, 3.562, 17.348], [1.45, 5.822, 20.525], [8.888, 7.822, 19.236], [4.993, 9.526, 24.277], [8.504, 5.524, 22.693], [3.243, 0.32, 24.648], [8.49, 8.05, 22.89], [0.77, 5.366, 15.742], [2.046, 4.035, 19.892], [1.58, 7.326, 18.881], [6.739, 8.379, 24.705], [4.992, 2.804, 22.885], [6.744, 5.569, 24.647], [4.993, 4.276, 24.276], [9.674, 0.725, 17.536], [9.44, 1.524, 15.66], [10.246, 5.569, 24.652], [3.243, 5.571, 24.65], [3.244, 8.38, 24.703], [8.504, 0.273, 22.693], [1.495, 5.523, 22.693], [10.245, 0.318, 24.65], [8.07, 5.268, 16.789], [3.305, 6.421, 21.015], [8.493, 2.802, 22.89], [3.397, 1.44, 20.935], [6.582, 3.753, 17.372], [8.06, 9.872, 17.544], [1.492, 8.051, 22.892], [9.35, 5.056, 14.998], [8.473, 5.881, 20.41], [3.241, 6.941, 23.177], [6.74, 6.94, 23.178], [1.493, 9.526, 24.278], [2.867, 10.006, 17.669], [6.733, 1.488, 21.03], [0.965, 3.277, 15.021], [4.998, 0.277, 22.692], [10.245, 3.129, 24.699], [8.493, 9.524, 24.277], [6.741, 3.13, 24.701], [1.496, 2.801, 22.888], [1.495, 4.275, 24.277], [5.037, 0.158, 20.584], [3.245, 3.129, 24.702], [7.538, 5.968, 18.537], [3.086, 2.47, 19.266], [6.742, 1.692, 23.177], [10.238, 6.743, 21.116], [3.992, 4.314, 15.145], [8.496, 4.275, 24.277], [3.47, 8.118, 18.352], [0.822, 2.119, 18.397], [0.84, 9.019, 14.684], [10.244, 1.688, 23.176], [4.994, 5.526, 22.691], [5.094, 1.356, 18.96], [7.942, 6.8, 13.832], [5.297, 4.112, 12.563], [6.509, 1.98, 13.16], [1.623, 4.518, 17.365], [3.334, 0.64, 16.046], [8.762, 0.081, 20.492], [6.98, 4.31, 20.439], [3.453, 2.432, 17.208], [0.888, 7.388, 15.894], [0.276, 3.799, 18.312], [1.82, 5.648, 13.922], [3.219, 3.878, 12.944], [6.7, 8.763, 14.825], [6.995, 8.264, 18.255], [4.175, 9.018, 19.912], [9.758, 2.545, 10.342], [4.581, 4.779, 16.971], [0.105, 1.913, 14.518], [8.403, 7.49, 16.375], [4.852, 7.799, 15.06], [6.833, 9.562, 20.062], [3.074, 9.208, 15.01], [6.725, 6.828, 21.009], [3.779, 1.903, 13.723], [3.55, 6.732, 16.509], [4.638, 3.88, 19.374], [1.269, 0.611, 14.62], [10.095, 4.614, 19.75]]}, "structure_after_r2SCAN": {"cell_angstrom": [10.5, 10.5, 30.0], "elements": "O O O O O Si Si O Si Si Si Si O O O O O O Si O O O Si O Si Si O Si Si O O O O O O Si O O O O Si O O O O Si Si Si O O O Si Si Si O O O O O O O Si O O O Si O O Si Si O O Hf O O O Hf Hf O O O O Hf O O Hf O O Hf O Hf O O O Hf O O O O O Hf Hf O O O O O O O Hf O O O O O O O Hf Hf Hf Hf O O O O O Hf O O Hf Hf O O Hf Hf O O Hf Hf O Hf Hf O O O O O O Pa Pa O O O V O Pa O Pa O O Pa V O Pa O O O O O O O O", "tags": "0001110111010010110000111011001110100011000101001010110000100111100011111221121121211121112222111222211222222112111211222111222222121121121112211111111111111111111111111111", "positions_angstrom": [[0.65, 7.372, 8.748], [7.923, 1.244, 8.977], [8.606, 9.774, 5.964], [9.787, 1.867, 12.933], [9.382, 8.874, 14.317], [8.092, 6.211, 9.988], [7.054, 9.508, 6.407], [6.998, 6.386, 11.225], [8.301, 3.01, 9.513], [5.53, 6.993, 11.432], [3.577, 5.791, 7.339], [5.231, 1.004, 13.534], [9.646, 9.429, 8.272], [1.666, 3.479, 5.412], [9.078, 7.506, 10.246], [0.365, 2.667, 7.51], [1.179, 3.368, 12.241], [3.307, 3.777, 10.801], [6.63, 6.561, 7.142], [2.725, 1.775, 7.034], [2.504, 6.864, 6.74], [7.392, 6.573, 8.587], [0.184, 2.261, 11.564], [1.219, 1.015, 11.464], [6.697, 3.284, 12.215], [6.426, 0.661, 8.714], [5.458, 0.459, 10.013], [8.8, 5.363, 13.412], [10.016, 9.482, 6.704], [9.395, 3.806, 5.639], [7.884, 4.142, 12.953], [8.689, 4.741, 10.052], [5.401, 8.463, 10.797], [0.58, 0.2, 6.521], [6.129, 5.938, 16.002], [1.262, 1.297, 7.523], [8.175, 3.65, 7.952], [7.003, 2.709, 5.713], [7.036, 2.992, 10.68], [2.009, 5.909, 11.32], [0.353, 3.848, 6.364], [1.536, 0.612, 8.952], [5.041, 6.431, 7.431], [3.122, 9.866, 10.696], [3.737, 4.37, 6.593], [8.163, 7.96, 14.77], [5.783, 1.675, 6.022], [3.136, 2.977, 6.028], [5.254, 0.47, 15.085], [4.432, 2.27, 5.295], [10.278, 9.853, 18.988], [7.929, 3.869, 6.366], [3.154, 5.31, 10.304], [1.627, 10.401, 10.376], [6.676, 9.743, 7.98], [6.801, 7.912, 6.237], [5.627, 1.62, 7.657], [6.175, 0.134, 5.58], [5.002, 7.019, 13.006], [0.434, 5.36, 6.98], [0.163, 8.031, 6.287], [10.141, 8.41, 9.444], [0.529, 9.232, 10.517], [4.978, 10.269, 12.539], [0.248, 9.558, 16.572], [0.928, 6.899, 7.193], [2.892, 5.455, 8.77], [7.207, 5.324, 6.255], [4.722, 9.908, 10.962], [1.102, 6.312, 12.593], [4.509, 6.066, 10.633], [10.074, 5.763, 12.511], [10.404, 7.878, 17.737], [1.508, 0.12, 22.57], [10.252, 8.225, 24.58], [4.853, 6.389, 18.65], [6.62, 2.558, 19.118], [3.255, 1.536, 23.053], [8.304, 1.454, 18.743], [10.026, 1.294, 20.954], [6.756, 0.166, 24.524], [5.158, 8.569, 17.04], [10.253, 6.785, 23.056], [10.028, 5.792, 17.344], [1.203, 7.859, 12.975], [5.179, 5.41, 20.41], [5.003, 7.899, 22.766], [9.422, 3.427, 17.264], [1.47, 5.671, 20.419], [8.863, 7.695, 19.189], [5.004, 9.372, 24.155], [8.515, 5.371, 22.57], [3.254, 0.167, 24.526], [8.501, 7.897, 22.768], [0.795, 5.254, 15.696], [2.046, 3.863, 19.823], [1.571, 7.219, 18.774], [6.75, 8.225, 24.582], [5.004, 2.65, 22.763], [6.756, 5.415, 24.525], [5.004, 4.122, 24.153], [9.692, 0.571, 17.437], [9.434, 1.399, 15.578], [10.257, 5.416, 24.53], [3.254, 5.417, 24.528], [3.255, 8.227, 24.58], [8.515, 0.119, 22.57], [1.506, 5.369, 22.571], [10.256, 0.165, 24.528], [8.083, 5.123, 16.692], [3.314, 6.273, 20.894], [8.505, 2.648, 22.768], [3.403, 1.292, 20.825], [6.586, 3.63, 17.266], [8.117, 9.677, 17.491], [1.504, 7.898, 22.769], [9.378, 4.944, 14.925], [8.486, 5.74, 20.308], [3.253, 6.787, 23.055], [6.752, 6.786, 23.056], [1.505, 9.372, 24.155], [2.897, 9.936, 17.584], [6.753, 1.328, 20.908], [0.966, 3.161, 14.978], [5.009, 0.123, 22.57], [10.256, 2.975, 24.577], [8.505, 9.371, 24.155], [6.753, 2.976, 24.579], [1.507, 2.648, 22.766], [1.507, 4.121, 24.155], [5.047, 0.007, 20.467], [3.257, 2.976, 24.579], [7.543, 5.839, 18.429], [3.064, 2.305, 19.16], [6.754, 1.538, 23.054], [10.257, 6.58, 20.995], [3.93, 4.228, 15.087], [8.508, 4.121, 24.154], [3.445, 8.019, 18.237], [0.857, 1.981, 18.267], [0.852, 8.891, 14.619], [10.256, 1.534, 23.053], [5.006, 5.372, 22.569], [5.094, 1.221, 18.862], [7.953, 6.682, 13.791], [5.26, 4.007, 12.548], [6.495, 1.885, 13.084], [1.652, 4.401, 17.322], [3.31, 0.56, 15.925], [8.741, -0.058, 20.386], [6.986, 4.157, 20.304], [3.491, 2.329, 17.096], [0.874, 7.276, 15.837], [0.285, 3.66, 18.228], [1.811, 5.513, 13.869], [3.181, 3.768, 12.884], [6.697, 8.643, 14.794], [6.988, 8.09, 18.168], [4.175, 8.868, 19.803], [9.74, 2.514, 10.317], [4.573, 4.638, 16.904], [0.104, 1.806, 14.455], [8.387, 7.345, 16.322], [4.856, 7.673, 14.99], [6.808, 9.418, 19.918], [3.088, 9.115, 14.967], [6.725, 6.673, 20.884], [3.77, 1.798, 13.645], [3.537, 6.597, 16.407], [4.629, 3.744, 19.226], [1.281, 0.498, 14.563], [10.096, 4.448, 19.661]]}, "run_times": ["melt and quench of 2 cells with the learned potential PET-MAD, 64 runs (172 atoms): 1,989 to 6,439 s each on 4 vCPUs (AMD EPYC, Intel Xeon).", "r²SCAN relaxation, 128 runs (172 atoms): 423 to 2,079 s each on 16 vCPUs (AMD EPYC, Intel Xeon).", "HSE06 single point, 4 runs (172 atoms): 623 to 1,666 s each on 16 vCPUs (AMD EPYC, Intel Xeon)."]}